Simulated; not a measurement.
{"formula": "Tl2YBiSe4", "space_group": "P2/m", "property": "refractive index and optical absorption", "method": {"name": "r²SCAN with spin–orbit coupling, by independent particles, with the shift that would give HSE06's gap without the coupling, and without excitons, local fields or phonons", "program": "dft", "known_error": "In our tests it missed 15 measured gaps of compounds of Tl, Pb or Bi by 0.4 eV on average, mostly too low, and eight refractive indices were 4% too high."}, "notes": ["Each transition is smeared by 0.1 eV, which limits how well an onset is placed.", "The remaining notes are on the crystal's structure and ground state.", "The ground state's two gaps alone don't show whether spin–orbit coupling has inverted the bands.", "Without spin–orbit coupling, the gap in r²SCAN+rVV10 of a compound of Pb, Bi or Po can be far wider than the real one, as it is in PbTe and Bi₂Te₃.", "With spin–orbit coupling a gap in r²SCAN+rVV10 is usually too narrow, unless the bands are inverted, so it needn't be nearer the real one than the gap without."], "values": {"refractive_index_at_long_wavelengths": 3.53, "electronic_permittivity": 12.5, "refractive_index_at_589_nm": 4.42, "refractive_index_at_589_nm_by_polarisation": {"along b": 4.3, "at 30° from c": 4.49, "at 12° from a": 4.47}, "birefringence_at_long_wavelengths": 0.207, "birefringence_at_589_nm": 0.193, "abbe_number": null, "onset_of_direct_absorption_at_1_per_μm_eV": 1.02, "onset_above_band_gap_eV": 0.65, "onset_of_direct_absorption_at_10_per_μm_eV": 1.65, "direct_absorption_at_589_nm_per_μm": 23, "efficiency_of_an_ideal_solar_cell_0.5_μm_thick_by_direct_absorption_percent": 5.6}, "structure": {"cell": {"a": 7.294, "b": 4.188, "c": 7.992, "beta": 107.56}, "sites": [["Tl", "1a", 0, 0, 0], ["Tl", "1e", 0.5, 0.5, 0], ["Y", "1f", 0, 0.5, 0.5], ["Bi", "1g", 0.5, 0, 0.5], ["Se", "2m", 0.23, 0, 0.7089], ["Se", "2n", 0.2551, 0.5, 0.2863]], "relaxed_in": "r²SCAN+rVV10", "starting_structure": "a calculated one from the Alexandria database"}, "ground_state": {"method": "r²SCAN+rVV10", "program": "dft", "energy_above_hull_meV_per_atom": 3, "magnetic_order": "none"}, "notes_on_the_results": {"notes": ["Every transition is moved up by 0.15 eV, which without the coupling would make the least direct gap 1.54 eV, as in HSE06. The coupling narrows r²SCAN's least direct gap by 0.71 eV, to 0.69 eV, which the shift makes 0.84 eV. It narrows r²SCAN's band gap by 0.54 eV, and the same change turns the 0.92 eV in HSE06 into 0.38 eV.", "Some polarisation reaches 1 per μm at 0.99 eV, and at 1.18 eV all of them do, a spread of 0.19 eV. The first polarisation lies along b and the last at 27° from a, 90° apart.", "Up to 8 eV, the mean ε₂, smoothed by 0.1 eV, has peaks of 15 at 2.5 eV and 15 at 4.0 eV.", "Light of 589 nm lies above the direct gap, so the index there is the real part of a complex one, which we haven't tested and which can change fast with the wavelength. The mean index doesn't rise from 656 nm to 486, where it is 4.29 and 3.77, so it has no Abbe number.", "Sunlight (AM1.5G) offers 67.2 mA/cm² above the band gap of 0.38 eV, of which a film 500 nm thick on a mirror, with no reflection at its front, absorbs 47.2 by direct transitions. With only the radiative loss of a perfect absorber with that gap, a film's efficiency would be 5.6%. With so indirect a gap a real film also absorbs with a phonon's help, as silicon does, and could be far more efficient.", "Without the coupling, by the same functional and shift, absorption would reach 1 per μm at 1.71 eV, which is 0.79 eV above its band gap of 0.92 eV; the spread between polarisations would be 0.23 eV; at 589 nm the absorption would be 6.7 per μm and the index 4.10; a film's efficiency would be 13.1%."]}, "run_times": {"this_property": ["r²SCAN single point, 2 runs (8 atoms): 7 s (36 k-points) and 15 s (168 k-points) on 4 vCPUs.", "r²SCAN single point with band energies, 2 runs (8 atoms, 36 k-points): 12 s (bands at 42 k-points) and 14 s (bands at 109 k-points) on 4 vCPUs (Intel Xeon).", "HSE06 single point with band energies (8 atoms, 72 k-points, bands at 4 k-points): 23 s on 16 vCPUs (AMD EPYC).", "r²SCAN+SOC single point with band energies (8 atoms, 36 k-points, with a search for the band edges over many further k-points): 8 s on 16 vCPUs (AMD EPYC).", "r²SCAN+SOC ground state and band symmetries (8 atoms, 96 k-points): 47 s on 16 vCPUs (AMD EPYC).", "r²SCAN+SOC single point with independent-particle optics (8 atoms, 250 k-points, 2,000-point k-mesh for the optics, 210 bands): 7.7 min on 16 vCPUs (AMD EPYC).", "r²SCAN single point with independent-particle optics (8 atoms, 250 k-points, 2,000-point k-mesh for the optics, 105 bands): 50 s on 16 vCPUs (AMD EPYC).", "r²SCAN single point with independent-particle optics (8 atoms, 72 k-points, 36-point k-mesh for the optics, 105 bands, k·p interpolation between the k-points): 40 s on 4 vCPUs (Intel Xeon).", "Together these used 2.7 vCPU-hours."]}}